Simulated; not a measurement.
{"formula": "EuMn2O5", "space_group": "Pbam", "property": "electric field gradients and quadrupole couplings", "method": {"name": "r²SCAN+U (U = 1.7 eV on Mn)", "program": "dft", "known_error": "In our tests on 74 crystals, none a known magnet or with a U, 83 quadrupole couplings lay typically 10% from the measured ones, but small ones can be far off, and in four salts with nearly degenerate d orbitals Fe's Mössbauer splittings were mostly 1.6 to 3 times too large."}, "notes": ["The gradients are for atoms at rest. Vzz is the tensor's principal value of largest size. A coupling is the size of eQVzz/h, for the isotope's tabulated quadrupole moment Q (Stone, IAEA, INDC(NDS)-0833, 2021). A site's number counts its element's sites in the structure's order.", "Spin–orbit coupling is left out, which can move the gradients at and beside Eu. In our tests it moved some heavy elements' by next to nothing, and Bi's in Bi₂Se₃ by over half.", "The gradients are those of the magnetic state, whose order, uneven filling of the orbitals or slight distortion can give a site a gradient or an asymmetry that the structure's symmetry forbids. Where it makes a site's atoms differ, the largest is given. An NQR line leaves out the hyperfine field of that order, which would split it.", "The remaining notes are on the crystal's structure and ground state.", "r²SCAN can make the volume of a compound of divalent Eu 5% too small. It also binds trivalent Eu too weakly, by about 0.6 eV for each Eu atom beyond its usual error, in our test against measurement.", "r²SCAN+U can choose the wrong magnetic order, or give one to a crystal that really has none."], "caution": "Some of these results are doubtful; see the notes after them.", "structure": {"cell": {"a": 7.41, "b": 8.551, "c": 5.735}, "sites": [["Eu", "4g", 0.141, 0.3301, 0], ["Mn", "4e", 0, 0, 0.2559], ["Mn", "4h", 0.0906, 0.65, 0.5], ["O", "4f", 0, 0.5, 0.2774], ["O", "4g", 0.1582, 0.0541, 0], ["O", "4h", 0.1512, 0.0671, 0.5], ["O", "8i", 0.1036, 0.7946, 0.2485]], "relaxed_in": "r²SCAN+U (U = 1.7 eV on Mn)", "starting_structure": "a measured one from the Crystallography Open Database"}, "values": {"sites": {"Eu": {"Vzz_1e21_V_per_m2": null}, "Mn1": {"Vzz_1e21_V_per_m2": 1.18, "asymmetry": 0.33, "Vzz_axis": "at 48° to its shortest bond (to O)", "isotope": "55Mn", "quadrupole_coupling_size_MHz": 9.39, "highest_NQR_line_MHz": 2.76}, "Mn2": {"Vzz_1e21_V_per_m2": 0.8, "asymmetry": 0.38, "Vzz_axis": "towards a neighbouring O", "isotope": "55Mn", "quadrupole_coupling_size_MHz": 6.35, "highest_NQR_line_MHz": 1.85}, "O1": {"Vzz_1e21_V_per_m2": -4.07, "asymmetry": 0.31, "isotope": "17O", "quadrupole_coupling_size_MHz": 2.52, "highest_NQR_line_MHz": 0.742}, "O2": {"Vzz_1e21_V_per_m2": -5.24, "asymmetry": 0.64, "isotope": "17O", "quadrupole_coupling_size_MHz": 3.24, "highest_NQR_line_MHz": 0.911}, "O3": {"Vzz_1e21_V_per_m2": -10.5, "asymmetry": 0.1, "isotope": "17O", "quadrupole_coupling_size_MHz": 6.49, "highest_NQR_line_MHz": 1.94}, "O4": {"Vzz_1e21_V_per_m2": 6.03, "asymmetry": 0.52, "isotope": "17O", "quadrupole_coupling_size_MHz": 3.73, "highest_NQR_line_MHz": 1.07}}}, "ground_state": {"method": "r²SCAN+U", "program": "dft", "energy_above_hull_meV_per_atom": 0, "magnetic_order": "ferromagnetic", "kind_of_order_is_decided_in_this_method": false}, "notes_on_the_results": {"notes": ["In 10²¹ V/m², Vzz comes out as +9.12 (asymmetry 0.20) at Eu. That isn't given as a value, since the f shell isn't half full, and this calculation can't be relied on for which of its orbitals are filled.", "By Löwdin's projections, Mn1's d orbitals hold 4.97 electrons, and dxy + dx²−y² − (dxz + dyz)/2 − dz² is −0.01, with z along the axis of Vzz; Mn2's d orbitals hold 5.02 electrons, and dxy + dx²−y² − (dxz + dyz)/2 − dz² is −0.28, with z along the axis of Vzz. These counts move charge from anions to cations, so they compare only between sites with like neighbours, and to about 0.03 electron. A positive imbalance makes Vzz more positive, but uneven p orbitals, which aren't counted, often outweigh it.", "At O1, O2, O3 and O4, a coarser mesh of k-points may change the gradient by up to a quarter, or by 0.04 × 10²¹ V/m² where it is small.", "The remaining notes are on the crystal's structure and ground state.", "Its Eu has a moment of about 6 μB, which marks it as trivalent, or nearly so. The real trivalent ion has no moment in its ground state, since its orbital moment, which is left out here, cancels its spin. r²SCAN+U also puts its one empty majority-spin 4f level at or just above the Fermi level, which closes any real gap or makes it far too narrow.", "The magnetic order is undecided, since the lowest states are too close to rank with confidence.", "The gap depends on the order: in r²SCAN+U and on the same k-points, another state, with opposed spins and no net moment, has a gap of 0.27 eV.", "The electrons with a U may settle in several states, and this is the lowest that a search found in this cell.", "The ground state's Fermi level lies about 0.2 eV below a gap of about 1.2 eV, with 4 holes between them for every 32 atoms. r²SCAN puts europium's filled 4f states too high, which often closes a gap, and then makes its magnetic order unreliable. In that functional the crystal's electrons nearly fill whole bands, so the real one may well be a semiconductor."]}, "run_times": {"this_property": ["r²SCAN+U single point with electric field gradients, 2 runs (32 atoms, spin-polarised): 4.5 min (144 k-points) and 6.1 min (280 k-points) on 16 vCPUs (AMD EPYC).", "r²SCAN+U single point (32 atoms, 240 k-points, spin-polarised): 6.4 min on 16 vCPUs (AMD EPYC).", "Together these used 4.5 vCPU-hours."]}}